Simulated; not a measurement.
{"formula": "K2Al2O3F2", "space_group": "C2/m", "property": "spin–orbit splittings at the band edges", "method": {"name": "r²SCAN with spin–orbit coupling", "program": "dft", "known_error": "In our tests on 11 semiconductors with no atom heavier than tellurium, r²SCAN's split-off energies were typically 5% under the measured ones (in Carrier and Wei, arXiv:cond-mat/0403409), while its gaps are usually too narrow, and its spin splittings have had only one test against measurement (Sakano et al., arXiv:1205.3005)."}, "notes": ["The bands, and so the gap, were made self-consistent with spin–orbit coupling, with no atom moved.", "The crystal has an inversion, which with time reversal keeps every level twofold, so no band's spins are split.", "The remaining notes are on the crystal's structure and ground state.", "The gap in r²SCAN is typically 20 to 30% too narrow, by our tests."], "values": {"r²SCAN_gap_without_the_coupling_eV": 4.8, "r²SCAN_gap_with_the_coupling_eV": 4.8, "valence_top_at": "Γ", "conduction_bottom_at": "Γ", "valence_spin_splitting_meV": 0, "valence_spin_splitting_coefficient_α_eV_Å": 0, "conduction_spin_splitting_meV": 0, "conduction_spin_splitting_coefficient_α_eV_Å": 0}, "structure": {"cell": {"a": 11.251, "b": 8.147, "c": 6.087, "beta": 91.72}, "sites": [["K", "4i", 0.1002, 0, 0.7421], ["K", "4i", 0.3387, 0, 0.3311], ["Al", "8j", 0.1257, 0.2982, 0.1468], ["O", "4e", 0.25, 0.25, 0], ["O", "4g", 0, 0.2363, 0], ["O", "4i", 0.3762, 0, 0.7646], ["F", "8j", 0.1318, 0.1834, 0.388]], "relaxed_in": "r²SCAN", "starting_structure": "a calculated one from the Materials Project"}, "ground_state": {"method": "r²SCAN", "program": "dft", "energy_above_hull_meV_per_atom": 23, "magnetic_order": "none"}, "notes_on_the_results": {"notes": ["Without the coupling, neither edge is a threefold level that lies clear of the other bands, so no split-off energy is given."]}, "run_times": {"this_property": ["r²SCAN+SOC single point with band energies (18 atoms, 32 k-points, with a search for the band edges over many further k-points): 12 s on 16 vCPUs (AMD EPYC)."]}}